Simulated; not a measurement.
{"formula": "FeCuSb", "space_group": "C2/m", "property": "relaxed structure and formation energy", "method": {"name": "r²SCAN", "program": "dft", "known_error": "On magnetic metals in our tests, it missed measured formation enthalpies by 0.08 eV per atom and volumes by 2% on average. Its competing phases and elements may have used any of our builds. Put on one zero, their energies agreed within 0.13 meV per atom in nine of ten, but about one magnetic run in fifty ended in another state."}, "notes": ["A learned potential took the relaxation's first steps, and DFT finished it. No distortion of lower symmetry was looked for, except any that an order of spins or orbitals brings, so the crystal may be unstable against one.", "The values with spin–orbit coupling rest on a further run, with no atom moved and the spins started along c. All the others leave it out.", "The hull is built from a list of measured and predicted phases of these elements, in the same method. Most of those were relaxed by a learned potential and then loosely by DFT, which in a few left the potential's cell as it was.", "In our tests the cohesive energies of 22 transition metals missed by 0.4 eV per atom on average, and a compound carries its elements' errors in proportion.", "The states at the Fermi level are averaged over about 0.1 eV.", "A label such as Cu1 counts that element's sites, in the structure's order.", "The formation energy is relative to ferromagnetic bcc Fe, fcc Cu and rhombohedral Sb.", "Our list of phases has no other structure of this formula, so none was compared.", "r²SCAN puts the magnetic metals Cr, Fe and Co too low in energy beside many of their compounds, so one that has been made can seem unstable, most of all where that element is among its competing phases. In our tests, the formation energies of CoSb, Co₂P, Zr₂Co, HfCo₂, FeGe, FeSi and Cr₃Si lay about 0.1 to 0.2 eV per atom above measured ones, but those of Pt's alloys with Cr or Fe (CrPt₃, FePt, FePt₃ and Fe₃Pt) lay about as far below.", "r²SCAN can give a metal moments that are too large, or that the real one lacks, and can choose the wrong order."], "caution": "Some of these results are doubtful; see the notes after them.", "values": {"formation_energy_eV_per_atom": 0.113, "energy_above_hull_meV_per_atom": 113, "cohesive_energy_eV_per_atom": 3.59, "band_gap_eV": 0.0, "states_at_fermi_level_per_eV_per_atom": 0.45, "unenhanced_sommerfeld_coefficient_mJ_per_K2_per_mol_of_atoms": 1.05, "density_g_per_cm3": 8.08, "volume_Å3_per_atom": 16.51, "magnetic_order": "antiferromagnetic", "kind_of_order_is_decided_in_this_method": true, "net_moment_μB_per_formula_unit": 0.0, "formation_energy_with_spin_orbit_eV_per_atom": 0.115, "band_gap_with_spin_orbit_eV": 0.0, "states_at_fermi_level_with_spin_orbit_per_eV_per_atom": 0.44, "dimensions_of_bonding": 3, "is_polar": false, "nearest_neighbours_Å": {"Fe–Cu": 2.47, "Fe–Sb": 2.66}, "neighbours": {"Fe": "4 Cu (1 at 2.47, 2 at 2.50 and 1 at 2.66 Å), 2 Fe at 2.64 Å and 4 Sb (1 at 2.66, 1 at 2.67 and 2 at 2.68 Å)", "Cu1": "2 Fe at 2.66 Å and 6 Sb (4 at 2.76 and 2 at 2.82 Å)", "Cu2": "6 Fe (2 at 2.47 and 4 at 2.50 Å) and 4 Sb at 2.96 Å", "Sb": "4 Fe (1 at 2.66, 1 at 2.67 and 2 at 2.68 Å) and 5 Cu (2 at 2.76, 1 at 2.82 and 2 at 2.96 Å)"}, "shortest_distances_of_other_pairs_Å": {"Sb–Sb": 3.68, "Cu–Cu": 3.97}, "lowest_mixture_of_other_formulas": [{"formula": "Cu", "share_of_atoms": 0.333}, {"formula": "Fe", "share_of_atoms": 0.333}, {"formula": "Sb", "share_of_atoms": 0.333}], "energy_above_that_mixture_meV_per_atom": 113}, "measured": ["Measured on CuFeSb (P4/nmm): saturation moment per atom 0.5667 μB (polycrystal, 2 K, SQUID magnetometry)."], "structure": {"cell": {"a": 7.407, "b": 3.97, "c": 7.289, "beta": 112.43}, "sites": [["Fe", "4i", 0.1417, 0, 0.3949], ["Cu", "2a", 0, 0, 0], ["Cu", "2d", 0, 0.5, 0.5], ["Sb", "4i", 0.2475, 0, 0.7867]], "relaxed_in": "r²SCAN", "before_relaxation": {"source": "a calculated one from the Alexandria database", "space_group": "R-3m", "cell": {"a": 4.126, "c": 20.044}, "sites": [["Fe", "6c", 0, 0, 0.1317], ["Cu", "3a", 0, 0, 0], ["Cu", "3b", 0, 0, 0.5], ["Sb", "6c", 0, 0, 0.2611]]}}, "notes_on_the_results": {"notes": ["The crystal's relaxation began in space group R-3m with 6 atoms in the primitive cell, and didn't keep that symmetry.", "Against the structure on which the magnetic orders were first compared, the lowest one's relaxation strains the crystal by up to 4.9% and shifts atoms by up to 0.11 Å."]}, "run_times": {"relaxation_and_ground_state": ["The learned potential PET-OMat, first guess at the structure, which DFT may not use (6 atoms): 8 s on 4 vCPUs (AMD EPYC).", "r²SCAN single point, 8 runs: from 10 s (6 atoms, 500 k-points, light settings) to 36 s (12 atoms, 256 k-points, spin-polarised, light settings) on 4 vCPUs (Intel Xeon), summing to 3.1 min.", "r²SCAN single point, 6 runs (12 atoms, spin-polarised): from 18 s (250 k-points, light settings) to 33 s (432 k-points) on 16 vCPUs, summing to 2.2 min.", "r²SCAN relaxation, 4 runs (spin-polarised): from 10 s (6 atoms, 500 k-points, 5 steps) to 59 s (12 atoms, 225 k-points, 7 steps) on 16 vCPUs (Intel Xeon), summing to 3.0 min.", "r²SCAN single point (12 atoms, 256 k-points, spin-polarised, light settings): 26 s on 16 vCPUs (Intel Xeon).", "r²SCAN single point with band energies (12 atoms, 432 k-points, bands at 320 k-points, spin-polarised): 92 s on 16 vCPUs (Intel Xeon).", "r²SCAN single point with density of states (12 atoms, 96 k-points, 768-point k-mesh for the density of states, spin-polarised): 39 s on 16 vCPUs (Intel Xeon).", "r²SCAN+SOC single point with density of states (12 atoms, 96 k-points, 768-point k-mesh for the density of states): 2.2 min on 16 vCPUs (Intel Xeon).", "Together these used 2.9 vCPU-hours."]}}